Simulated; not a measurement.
{"material": "amorphous Si₅₇Al₁₆Mg₁₆Sr₁₁ oxide", "nominal_atomic_percent": {"Al": 6.04, "Mg": 6.04, "O": 62.26, "Si": 21.51, "Sr": 4.15}, "how_its_cells_were_made": "The learned potential PET-MAD-S 1.6 cooled 6 melts of about 99 atoms (starting temperature 3900 to 4300 K) at 85 to 94 K/ps, with its pressure corrected to DFT's, to 45% of their starting temperature, and then to 300 K in a few ps. VASP, in r²SCAN+rVV10 without spin, then relaxed each glass's atoms and volume at 0 K. Springs kept the hot anions from pairing. So fast a quench leaves more disorder than a real glass has, and the composition may really crystallise or unmix.", "cell": "Number 6 of 6. One cell's values scatter about the glass's.", "atoms_in_the_cell": {"Al": 6, "Mg": 6, "O": 63, "Si": 22, "Sr": 4}, "structure": {"method": "A learned potential's quench, last relaxed in r²SCAN+rVV10 by our DFT code.", "cubic_cell_side_angstrom": 11.103, "positions_angstrom": {"Al": [[1.41, 5.07, 8.45], [3.99, 0.65, 6.45], [1.38, 0.3, 4.42], [7.31, 8.84, 4.68], [3.05, 5.45, 3.04], [7.23, 5.44, 0.17]], "Mg": [[9.98, 6.82, 7.44], [9.57, 10.21, 3.83], [5.66, 9.13, 10.08], [9.82, 6.94, 10.13], [10.2, 6.9, 1.82], [5.36, 9.29, 1.95]], "O": [[8.6, 9.87, 2.22], [2.18, 9.82, 1.51], [2.68, 10.69, 5.48], [7.9, 1.41, 6.63], [0.02, 0.85, 5.32], [7.9, 10.52, 4.88], [9.87, 5.88, 3.43], [8.97, 7.74, 0.57], [1.66, 2.91, 5.53], [3.31, 3.91, 3.73], [6.96, 6.07, 1.79], [7.46, 3.86, 6.02], [8.8, 5.11, 10.43], [4.07, 9.5, 7.17], [4.51, 6.37, 2.84], [6.46, 5.86, 7.22], [5.72, 8.01, 8.46], [10.02, 1.19, 10.72], [2.21, 5.58, 9.93], [6.74, 1.56, 4.18], [11.03, 7.81, 8.81], [1.4, 9.44, 7.4], [1.78, 5.92, 4.19], [8.75, 6.16, 5.91], [4.16, 2.06, 5.48], [1.97, 9.22, 9.94], [2.16, 5.09, 1.55], [10.86, 10.38, 9.17], [8.64, 10.15, 10.63], [8.99, 8.26, 4.47], [6.9, 1.42, 1.37], [6.15, 10.38, 8.62], [2.37, 1.47, 3.59], [2.47, 8.02, 5.5], [10.83, 3.51, 10.24], [6.67, 9.0, 0.58], [11.02, 7.08, 5.65], [6.55, 8.65, 6.22], [1.8, 5.94, 6.99], [3.03, 1.05, 7.87], [6.31, 8.17, 3.37], [0.42, 1.98, 7.64], [2.32, 3.55, 8.4], [4.83, 2.02, 10.81], [5.67, 0.02, 6.2], [0.38, 10.56, 3.27], [8.38, 7.15, 8.59], [6.5, 3.86, 0.28], [0.13, 6.27, 0.3], [6.31, 2.75, 8.22], [6.3, 6.04, 9.89], [4.23, 9.46, 0.2], [1.51, 1.6, 10.02], [6.59, 5.83, 4.46], [10.26, 3.38, 5.52], [0.3, 8.13, 2.56], [0.71, 2.28, 1.33], [5.02, 2.5, 2.31], [10.96, 10.04, 0.68], [8.8, 3.26, 8.4], [2.59, 7.4, 0.62], [10.65, 5.21, 8.47], [5.13, 10.99, 2.77]], "Si": [[6.81, 6.79, 8.53], [7.03, 0.64, 5.5], [2.98, 2.64, 4.59], [5.73, 9.4, 7.38], [1.55, 6.66, 5.58], [10.15, 10.7, 10.58], [0.64, 9.55, 2.02], [8.24, 9.16, 0.85], [2.65, 9.32, 6.41], [0.18, 2.32, 6.05], [0.77, 9.16, 8.85], [0.24, 2.17, 10.93], [5.79, 2.58, 0.86], [2.74, 8.93, 0.22], [7.26, 5.43, 5.87], [1.73, 6.04, 0.31], [6.09, 6.54, 3.06], [1.85, 1.99, 8.42], [9.69, 6.81, 4.69], [7.6, 2.89, 7.3], [5.99, 1.21, 2.79], [9.68, 4.23, 9.37]], "Sr": [[0.27, 3.87, 3.33], [2.97, 1.19, 1.22], [4.64, 4.06, 9.27], [7.19, 1.04, 9.76]]}}, "density": {"method": "The volume that VASP's r²SCAN+rVV10 gave after the learned potential's quench.", "known_error": "It was 4% from the measured density (root mean square) in 45 oxide glasses and dense films.", "g_per_cm3": 2.77}, "thermal_conductivity": {"method": "Calculated by the harmonic theory of Allen and Feldman, in r²SCAN+rVV10 without spin, by our plane-wave PAW DFT code. That relaxed the cell's atoms again at its volume, to 0.003 eV/Å, and found its force constants by perturbation theory, at 500 eV and Γ. They were interpolated to 4×4×4 wavevectors, with the long-ranged forces of the Born charges. A mode's diffusivity sums its couplings to the others by the heat flux, and we gave that sum's delta function a Gaussian's standard deviation of 1.4 meV, which is four spacings of the lower half of the modes. The modes have Bose–Einstein statistics, and the structure is frozen at every temperature. Anharmonicity, the long free paths of sound waves, any electrons' heat and a film's interfaces are left out.", "known_error": "It usually reads low, and it failed its check on films. For about 55 bulk oxide glasses at room temperature, it gave a median 0.8 of the measured value, and 0.65 to 1.1 for eight in ten. About a quarter of those were measured as diffusivities, which we multiplied by our own heat capacities. For 19 oxide and nitride films the median was 0.8 too, but that range was 0.5 to 1.6, and it predicted the changes between one laboratory's films no better than assuming none. In–Zn and In–Ga–Zn oxides read 0.45 to 0.75, and no oxide of Hf or Zr could be checked. Other temperatures are nearly unchecked, and the cold values can be much lower still, as Si₃N₄'s was at 100 K.", "cautions": ["Some of these results are doubtful; see the notes after them."], "at_300_k_w_per_m_k": 0.955, "along_x_y_and_z_at_300_k_w_per_m_k": [0.842, 0.883, 1.14], "by_temperature_w_per_m_k": {"100 K": 0.484, "150 K": 0.669, "200 K": 0.797, "250 K": 0.888, "300 K": 0.955, "400 K": 1.05, "500 K": 1.1, "600 K": 1.14}, "notes_on_the_results": {"cautions": ["In this cell, some interpolated modes away from Γ are imaginary, and are left out."]}}, "dielectric_response": {"method": "Perturbation theory in r²SCAN+rVV10 by our DFT code, on a shifted 2×2×2 mesh, with the ions' part from the harmonic modes at Γ. One soft mode can dominate that part in a cell.", "known_error": "These weren't themselves checked against measurements. In 356 oxide cells both constants were a median 2% above those of a method in VASP, whose static constant erred by about 25% against measured oxides. That one was 1.6 to 1.8 times too high for five of nine films with much La or Zr, and only 0.4 to 0.6 of the four highest measured constants, those of Nb₂O₅, SrTa₂O₆, LaLuO₃ and a bismuth borate.", "electronic_dielectric_constant": 2.44, "static_dielectric_constant": 6.93, "mean_born_charges_e": {"Al": 2.76, "Mg": 1.98, "O": -1.69, "Si": 3.11, "Sr": 2.41}}, "run_times": ["r²SCAN+rVV10 relaxation, perturbation theory with a field and Allen–Feldman sums in our DFT code (101 atoms): 550 s on 16 vCPUs (AMD EPYC)."]}